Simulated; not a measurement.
{"formula": "MgZn2WN4", "space_group": "I-42m", "property": "lattice thermal conductivity", "of": {"temperature_K": 300}, "method": {"name": "the phonons' Boltzmann equation with three-phonon, four-phonon and isotope scattering, and wave-like tunnelling between branches, on forces from r²SCAN", "program": "Our DFT code, phono3py 4.13 and FourPhonon 1.3, with our own scripts for the force constants", "known_error": "In our test of r²SCAN near 300 K on 44 crystals that are bonded in three dimensions, it lay typically 13% above single crystals' measured values and 50% above polycrystals', and one in ten was off by a factor of 2."}, "notes": ["Mg and Zn are ordered here on sites with like surroundings, over which a real sample may mix them at random. The conductivity is the ordered model's. Scattering by disorder is left out, so the disordered alloy's may be several times lower, above all where it mixes unlike masses.", "The conductivity is a mean over directions, for the perfect lattice as it is at 0 K, whether or not that survives to this temperature.", "The force constants were fitted to the forces in 140 randomly displaced supercells, with Born charges found by perturbation theory in our DFT code with r²SCAN.", "The strongest bonds set the cubic forces' share, which says little of a loosely held atom.", "The carriers' medians are weighted by the heat that each mode carries, and that of the free path needn't be the product of the other two. These medians follow whichever modes still carry the heat, so more scattering can raise them.", "Branches are counted from the lowest at each wavevector.", "The phonons' mesh has 1,210 wavevectors, and a listed mode's share of the heat is that of all its equivalent wavevectors together. The modes nearest Γ also stand for the longer waves that the mesh misses, so their shares, and those of the lowest frequencies, depend on the mesh.", "The grains' walls are taken to scatter every phonon. The values by axis within one grain include tunnelling.", "Wavevectors q are in the reciprocal axes of the conventional cell.", "The values leave out spin–orbit coupling.", "The remaining notes are on the crystal's structure and ground state.", "The gap in r²SCAN is typically 20 to 30% too narrow, by our tests."], "structure": {"cell": {"a": 4.699, "c": 8.965}, "sites": [["Mg", "2a", 0, 0, 0], ["Zn", "4d", 0, 0.5, 0.25], ["W", "2b", 0, 0, 0.5], ["N", "8i", 0.2305, 0.2305, 0.3804]], "relaxed_in": "r²SCAN", "starting_structure": "a calculated one from the Alexandria database"}, "values": {"conductivity_W_per_m_K": 38, "conductivity_by_axis_W_per_m_K": {"a": 37, "b": 37, "c": 41}, "isotopically_pure_conductivity_W_per_m_K": 40, "conductivity_in_100_nm_grains_W_per_m_K": 13, "conductivity_by_axis_within_one_100_nm_grain_W_per_m_K": {"a": 13, "b": 13, "c": 14}, "frequency_below_which_heat_is_carried_in_100_nm_grains_cm-1": {"50%": 88, "90%": 147}, "percent_of_heat_by_the_lowest_three_branches_in_100_nm_grains": 85, "lattice_thermal_diffusivity_mm2_per_s": 16, "isochoric_heat_capacity_MJ_per_m3_K": 2.47, "heat_carriers": {"median_free_path_nm": 230, "median_speed_km_per_s": 3.3, "median_lifetime_ps": 65, "percent_of_heat_capacity_that_carries_half_the_heat": 1.2}, "frequency_below_which_heat_is_carried_cm-1": {"50%": 68, "90%": 111}, "percent_of_heat_by_frequency_cm-1": {"0 to 20": 2, "20 to 40": 19, "40 to 60": 22, "60 to 80": 20, "80 to 100": 21, "100 to 120": 8, "120 to 140": 3, "over 140": 4}, "percent_of_heat_by_branch": {"1": 34, "2": 38, "3": 22, "4": 1, "5": 1, "6": 1, "7 to 24": 2}, "modes_that_carry_the_most_heat": [{"branch": 3, "at": "q = (1/11, 0, 0)", "equivalent_wavevectors": 4, "frequency_cm-1": 37, "speed_km_per_s": 5.6, "lifetime_ps": 220, "percent_of_heat": 4.2}, {"branch": 3, "at": "q = (1/11, 0, 1/5)", "equivalent_wavevectors": 8, "frequency_cm-1": 59, "speed_km_per_s": 5.8, "lifetime_ps": 95, "percent_of_heat": 3.7}, {"branch": 2, "at": "q = (1/11, 0, 0)", "equivalent_wavevectors": 4, "frequency_cm-1": 24, "speed_km_per_s": 3.6, "lifetime_ps": 430, "percent_of_heat": 3.4}, {"branch": 2, "at": "q = (2/11, 1/11, 1/5)", "equivalent_wavevectors": 16, "frequency_cm-1": 50, "speed_km_per_s": 3.5, "lifetime_ps": 100, "percent_of_heat": 2.1}, {"branch": 1, "at": "q = (1/11, 0, 0)", "equivalent_wavevectors": 4, "frequency_cm-1": 20, "speed_km_per_s": 3.2, "lifetime_ps": 320, "percent_of_heat": 2.0}, {"branch": 2, "at": "q = (1/11, 0, 1/5)", "equivalent_wavevectors": 8, "frequency_cm-1": 39, "speed_km_per_s": 3.8, "lifetime_ps": 120, "percent_of_heat": 1.9}, {"branch": 3, "at": "q = (1/11, 1/11, 1/5)", "equivalent_wavevectors": 8, "frequency_cm-1": 76, "speed_km_per_s": 5.9, "lifetime_ps": 52, "percent_of_heat": 1.9}, {"branch": 1, "at": "q = (0, 0, 1/5)", "equivalent_wavevectors": 2, "frequency_cm-1": 26, "speed_km_per_s": 3.5, "lifetime_ps": 390, "percent_of_heat": 1.8}], "heat_capacity_weighted_anharmonic_linewidth_percent_of_frequency": 0.9, "cubic_forces_at_classical_thermal_displacements_percent_of_harmonic": 15, "four_phonon_percent_of_heat_carrying_phonons_scattering": 5, "tunnelling_percent_of_conductivity": 0}, "ground_state": {"method": "r²SCAN", "program": "our DFT code", "energy_above_hull_meV_per_atom": 10, "magnetic_order": "none"}, "repeats": [{"of": "the phonons' Boltzmann equation", "report": ["Lattice thermal conductivity at 300 K: 39.2 W/(m K), as a mean over directions. phono3py solved the phonons' Boltzmann equation with three-phonon and isotope scattering, and FourPhonon's rates of four-phonon scattering. The force constants were fitted to the forces of VASP's r²SCAN in 140 randomly displaced supercells, with Born charges found by perturbation theory in our DFT code with r²SCAN. VASP repeated the displaced supercells, on our DFT code's structure, and its restoring forces differ by 1.6%. The whole fit was made again, to its forces alone.", "It is 37.8 in the plane of a and b, and 42.1 along c.", "The heat capacity is 2.47 MJ/(m³ K). In displacements as large as classical thermal motion's, the cubic forces are 15% of the harmonic ones. The strongest bonds set that figure, which says little of a loosely held atom. Over all the modes, most of which carry little heat, the phonons' widths are on average 0.9% of their frequencies. Four-phonon collisions make 5% of the scattering of those that carry the heat.", "Half of the heat is carried by phonons below 68 cm⁻¹, and nine tenths below 112, in a spectrum that reaches 905 and whose widest gap runs from 575 to 725. Half is carried by free paths of over 230 nm, in modes that hold 1.2% of the heat capacity. Half is carried by phonons that are faster than 3.3 km/s, and half by those that live longer than 65 ps. These medians follow whichever modes still carry the heat, so more scattering can raise them.", "It would be 6% higher without four-phonon scattering, 5% higher with one isotope of each element, and the same by relaxation times. Tunnelling between modes gives under 0.5% of it. Our own correction for the longest sound waves, which phono3py's mesh samples poorly, gives 12% of it. In grains of 100 nm, whose walls scatter every phonon, it is 13.3 W/(m K), or 34% as much.", "Any Born charges are our DFT code's, and the same programs solved the Boltzmann equation for both."], "run_times": {"this_calculation": ["phono3py and FourPhonon, phonon Boltzmann transport with three-phonon scattering and randomly sampled four-phonon processes, after a fit of force constants to given forces (8 atoms, 1,210 three-phonon q-points): 3.0 min on 16 vCPUs (Intel Xeon)."]}}], "notes_on_the_results": {"notes": ["The conductivity would be 5% higher without four-phonon scattering, and unchanged in the relaxation-time approximation.", "Our own correction for the longest sound waves, which phono3py's mesh samples poorly, gives 12% of the conductivity.", "By the fitted force constants, the lowest optical mode at Γ is 157 cm⁻¹, moving the atoms mostly along c, with 97% of its kinetic energy on Zn; and the lowest mode of the waves that double the cell, at q = (1/2, 0, 1/2), is 94 cm⁻¹, with 55% of its kinetic energy on W, 35% on Zn and 10% on N. A mode can be low because its atoms are heavy, so these shares needn't show which atom is held most loosely.", "A separate calculation of its harmonic spectrum, by frozen waves, found no imaginary mode at its own wavevectors."]}, "run_times": {"this_property": ["Our DFT code, r²SCAN single point, 142 runs: from 8 s (24 atoms, 12 k-points) to 25 s (40 atoms, 12 k-points) on 4 vCPUs (AMD EPYC), summing to 34 min.", "Our DFT code, r²SCAN single point, 2 runs (40 atoms, 16 k-points): 10 s each on 16 vCPUs (AMD EPYC).", "Our DFT code, r²SCAN DFPT permittivity and Born charges with their ground state (8 atoms, 147 k-points, further k-points of its own for the field's response): 16 s on 4 vCPUs (AMD EPYC).", "phono3py and FourPhonon, phonon Boltzmann transport with three-phonon scattering and randomly sampled four-phonon processes, after a fit of force constants to given forces (8 atoms, 1,210 three-phonon q-points): 3.3 min on 16 vCPUs (Intel Xeon)."]}}